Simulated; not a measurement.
{"formula": "Be2SiO4", "space_group": "R-3", "property": "the elastic constants, and the bulk, shear and Young's moduli, in a hybrid", "method": {"name": "small strains in a hybrid, starting from the crystal as relaxed in B3LYP", "program": "dft", "run_in": "B3LYP", "as_run": ["The DFT code strained the relaxed crystal in B3LYP. Its stresses are corrected for a coarse k-mesh by runs of r²SCAN."], "in_general": "The crystal is strained slightly along each independent direction, in the hybrid that relaxed it and its own magnetic order. Each cell's atoms are relaxed on a coarse k-mesh, and r²SCAN's change of stress on a fine one corrects for that, except in a magnetic or correlated insulator, or where a strain nearly closes r²SCAN's gap. The moduli are Hill's means at 0 K. The DFT code relaxes the crystal and each strained cell's atoms, and gives the stresses. Our own scripts combine them and fit the constants."}, "notes": ["The DFT code strained the relaxed crystal in B3LYP. Its stresses are corrected for a coarse k-mesh by runs of r²SCAN."], "structure": {"cell": {"a": 12.512, "c": 8.281}, "sites": [["Be", "18f", 0.0148, 0.2094, 0.4156], ["Be", "18f", 0.0165, 0.211, 0.0844], ["Si", "18f", 0.0151, 0.2108, 0.75], ["O", "18f", -0.0003, 0.6667, 0.5834], ["O", "18f", 0.0857, 0.2082, 0.5851], ["O", "18f", 0.0873, 0.209, 0.2497], ["O", "18f", 0.0866, 0.2093, 0.9149]], "relaxed_in": "B3LYP", "starting_structure": "a measured one from the Crystallography Open Database"}, "values": {"bulk_modulus_in_GPa": 185, "shear_modulus_in_GPa": 106, "Young's_modulus_in_GPa": 267}, "notes_on_the_results": {"notes": ["Elastic constants in GPa (atoms relaxed under strains of about 1%, x along a and y in the plane of a and b): C₁₁ = 330, C₁₂ = 133, C₁₃ = 86.1, C₃₃ = 396, C₄₄ = 94.6, C₁₄ = 0.3, C₁₅ = −0.1.", "A polycrystal, by Hill's mean: bulk modulus 185 GPa, shear modulus 106 GPa, Young's modulus 267 GPa, Poisson's ratio 0.26.", "Held at B3LYP's lattice and not its own, and with its atoms relaxed, r²SCAN gives a bulk modulus of 182 GPa and a shear modulus of 103 GPa."]}, "run_times": {"this_calculation": ["r²SCAN relaxation in a fixed cell for the elastic constants, 5 runs (42 atoms, 4×4×4 k-mesh): from 14 s to 38 s (both of those: 4 steps) on 16 vCPUs, summing to 2.2 min.", "B3LYP relaxation in a fixed cell for the elastic constants, 4 runs (42 atoms, 2×2×2 k-mesh, 3 steps): 15 to 31 s each on 16 vCPUs (AMD EPYC), summing to 82 s.", "r²SCAN single point for the elastic constants, 4 runs (42 atoms, 2×2×2 k-mesh): 8 s each on 4 vCPUs (AMD EPYC), summing to 32 s.", "r²SCAN single point for the elastic constants, 4 runs (42 atoms, 4×4×4 k-mesh): 8 to 15 s each on 16 vCPUs, summing to 43 s.", "Together these used 71 vCPU-minutes."]}}